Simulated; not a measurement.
{"formula": "Mg3Sb2", "space_group": "Ia-3", "property": "Mössbauer parameters", "of": {"nucleus": "121Sb"}, "method": {"name": "r²SCAN+rVV10", "program": "dft", "known_error": "In our tests its isomer shifts missed 16 measured ones by 0.5 mm/s on average, and its quadrupole couplings missed 83 measured ones of various elements, three of them Sb's, by 10% in the median."}, "notes": ["The parameters are for atoms at rest. Velocities are for the γ ray of 37.13 keV. The coupling is eQVzz, for the ground level's tabulated quadrupole moment Q of −543 mb (Stone, IAEA, INDC(NDS)-0833, 2021). A site's number counts its element's sites in the structure's order.", "The isomer shift is against InSb, from the density at the nucleus by a straight line that is fitted to the measured shifts of 16 sites. In our tests that line put InSb itself at +0.47 mm/s, and not at zero. How well it ranks similar crystals hasn't been tested.", "Spin–orbit coupling is left out, which can move the gradients at and beside Sb. In our tests it moved some heavy elements' by next to nothing, and Bi's in Bi₂Se₃ by over half.", "The remaining notes are on the crystal's structure and ground state.", "The gap in r²SCAN+rVV10 is typically 20 to 30% too narrow, by our tests.", "With spin–orbit coupling a gap in r²SCAN+rVV10 is usually too narrow, so it needn't be nearer the real one than the gap without."], "caution": "The crystal's structure or ground state is in some doubt; see the notes after the results.", "structure": {"cell": {"a": 13.268}, "sites": [["Mg", "48e", 0.1099, 0.1334, 0.6279], ["Sb", "8a", 0, 0, 0], ["Sb", "24d", 0.2662, 0, 0.25]], "relaxed_in": "r²SCAN+rVV10", "starting_structure": "a calculated one from the Materials Project"}, "values": {"sites": {"Sb1": {"isomer_shift_mm_per_s": 1.74, "quadrupole_coupling_mm_per_s": 1.85, "Vzz_1e21_V_per_m2": -4.21, "asymmetry": 0, "Vzz_axis": "along ⟨111⟩"}, "Sb2": {"isomer_shift_mm_per_s": 1.7, "quadrupole_coupling_mm_per_s": -0.67, "Vzz_1e21_V_per_m2": 1.52, "asymmetry": 0.04, "Vzz_axis": "at 42° to its shortest bond (to Mg)"}}, "mean_isomer_shift_mm_per_s": 1.71}, "ground_state": {"method": "r²SCAN+rVV10", "program": "dft", "energy_above_hull_meV_per_atom": 0, "magnetic_order": "none"}, "notes_on_the_results": {"notes": ["By Löwdin's projections, Sb1's valence shell holds 1.78 s and 5.05 p electrons, of which the p orbital along the axis of Vzz holds 1.72 electrons, and the two across it 1.67 each on average; Sb2's valence shell holds 1.78 s and 5.01 p electrons, of which the p orbital along the axis of Vzz holds 1.67 electrons, and the two across it 1.67 each on average. These counts move charge from anions to cations, so they compare only between sites with like neighbours, and to about 0.03 electron. In our tests an imbalance of under 0.2 electron followed the gradient poorly. In a few test crystals an s electron was worth about −19 mm/s of shift, and a p electron +1.", "The remaining notes are on the crystal's structure and ground state.", "The ground state's band edges weren't searched for again with spin–orbit coupling, so its gap with that may be too wide."]}, "run_times": {"this_property": ["r²SCAN+rVV10 single point with electric field gradients (40 atoms, 32 k-points): 27 s on 16 vCPUs (Intel Xeon).", "r²SCAN+rVV10 single point (40 atoms, 32 k-points): 49 s on 16 vCPUs (Intel Xeon).", "Together these used 20 vCPU-minutes."]}}